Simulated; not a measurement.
{"formula": "Rb3CeTb2S6", "space_group": "C2/m", "property": "band gap", "method": {"name": "HSE06, without phonons or spin–orbit coupling", "program": "our DFT code", "known_error": "We have no test on such magnets, and in our tests on 44 magnetic insulators of 3d metals HSE06 missed the measured gap by 0.7 eV on average."}, "notes": ["Real 4f levels can lie within the gap, and absorb light below it.", "Coordinates of k are in the reciprocal axes of the conventional cell.", "The remaining notes are on the crystal's structure and ground state.", "Tb is calculated as trivalent, with its 4f electrons held in the core, so their moment and levels are left out. Its PAW file is pslibrary's, regenerated with an added f projector that was set by agreement with VASP.", "r²SCAN leaves the 4f electron of trivalent Ce at the Fermi level, which can make an insulator a metal. A partly filled 4f shell has several states in r²SCAN, and a calculation can end in one that is up to 0.1 eV per atom above the lowest.", "r²SCAN+rVV10 can choose the wrong magnetic order, or give one to a crystal that really has none."], "caution": "The crystal's structure or ground state is in some doubt; see the notes after the results.", "values": {"band_gap_eV": 2.92, "gap_type": "direct", "valence_top_at": "zone-boundary point k = (0, 1, 0)", "conduction_bottom_at": "zone-boundary point k = (0, 1, 0)", "least_direct_gap_eV": 2.92}, "structure": {"cell": {"a": 7.135, "b": 12.358, "c": 7.973, "beta": 107.36}, "sites": [["Rb", "2a", 0, 0, 0], ["Rb", "4g", 0, 0.3348, 0], ["Ce", "2d", 0, 0.5, 0.5], ["Tb", "4h", 0, 0.1668, 0.5], ["S", "4i", 0.223, 0, 0.6956], ["S", "8j", 0.2365, 0.3289, 0.6961]], "relaxed_in": "r²SCAN+rVV10", "starting_structure": "a calculated one from the Alexandria database"}, "ground_state": {"method": "r²SCAN+rVV10", "program": "our DFT code", "energy_above_hull_meV_per_atom": 3, "band_gap_eV": 0.74, "magnetic_order_without_the_4f_moments_of_Tb": "ferromagnetic", "kind_of_order_is_decided_in_this_method": false}, "notes_on_the_results": {"notes": ["Both edges belong to the majority spin.", "The remaining notes are on the crystal's structure and ground state.", "The magnetic order is undecided, since the lowest states are too close to rank with confidence. The spins lie 7.1 Å or more apart and hardly couple, so they would be paramagnetic at all but the lowest temperatures."]}, "run_times": {"this_property": ["Our DFT code, HSE06 single point with band energies (12 atoms, 3×3×3 k-mesh, bands at 5 k-points, spin-polarised): 3.5 min on 16 vCPUs (Intel Xeon)."]}}